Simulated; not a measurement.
{"formula": "TiSe2", "space_group": "P-3m1", "property": "the optical frequencies, with the atoms that move in each", "method": {"name": "lattice dynamics at Γ, starting from the crystal as relaxed in PBE0", "program": "our DFT code", "run_in": "PBE0", "as_run": ["Our DFT code calculated the vibrations at Γ by perturbation theory in PBE0, for the relaxed crystal."], "in_general": "The harmonic frequencies at the zone centre of the primitive cell are calculated in the ground state's own method and magnetic order, for a metal or an insulator. They leave out the longitudinal shift, anharmonicity and the rest of the zone, so they can't show that a crystal is stable. Against 15 or more crystals' measurements, r²SCAN's and HSE06's highest frequency was typically 2 or 3% off, more if soft. Our DFT code gives the force constants, or VASP the forces on displaced atoms, from which our own scripts take them. The scripts impose the crystal's symmetry and the acoustic sum rule, and find the modes."}, "notes": ["Our DFT code calculated the vibrations at Γ by perturbation theory in PBE0, for the relaxed crystal."], "structure": {"cell": {"a": 3.552, "c": 6.699}, "sites": [["Ti", "1a", 0, 0, 0], ["Se", "2d", "1/3", "2/3", 0.2253]], "relaxed_in": "PBE0", "starting_structure": "a measured one from the Crystallography Open Database"}, "values": {"lowest_optical_vibration_at_Γ_in_cm⁻¹": 60, "highest_vibration_at_Γ_without_the_longitudinal_shift_in_cm⁻¹": 325}, "notes_on_the_results": {"notes": ["Optical vibrations at Γ in cm⁻¹, each with the element that has the largest share of its kinetic energy: 60 (×2, 77% Ti), 145 (×2, 100% Se), 203 (100% Se), 325 (77% Ti).", "Each element's frequency in cm⁻¹, if one of its atoms moved in every primitive cell, all in step, with the other atoms held, as a root mean square over sites and directions: Ti 170 and Se 135. That leaves out the forces between an atom and its own copies, the nearest 3.6 Å away, so an atom that moved alone could be far faster. The root mean square of all the frequencies at Γ, with the three acoustic ones as zero, is 147 cm⁻¹."]}, "run_times": {"this_calculation": ["Our DFT code, PBE0 DFPT Γ-point phonons with their ground state (3 atoms, 576 k-points): 1.9 min on 32 vCPUs (AMD EPYC)."]}}